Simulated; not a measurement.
{"formula": "Rb2Ce2PuS6", "space_group": "C2/m", "property": "orbital make-up of the electronic states", "method": {"name": "r²SCAN+rVV10, with Löwdin's projections of the states", "program": "our DFT code", "known_error": "In our tests on 61 crystals, our DFT code and VASP agreed within 0.05 eV on a centre and 1 point on a share nine times in ten, but another choice of orbitals often changes a share by 10 to 60% of itself, and typically moves a centre by 0.1 eV, or by 0.3 for an early metal's d and 0.7 for a metal's p."}, "notes": ["Our DFT code projects the states on free atoms' orbitals, made orthogonal by Löwdin's method, and our own script averages over energy, so counts and shares are approximate.", "A shell's centre is the mean energy of the middle 80% of its filled states, over all its element's atoms, and its marks are the means around their 10% and 90% points. Its count includes its share of the bonds, so a formally empty shell has one too.", "Energies are from the Fermi level, and states are counted down to −12 eV, or −17 for Rb 4p, Ce 5d, Pu 6d and S 3p. A shell may have gaps between its marks, so its centre is a mean and needn't be a level. Weight in a distant band can pull a mark far out, and the centre too.", "In reality the 5f states of Pu are much changed by spin–orbit coupling and by correlation, which are left out, so their figures are only a rough guide.", "Densities of states are of both spins, and are converged to about 5%, except beside narrow peaks and in dips. Those at the Fermi level are averaged over about 0.1 eV, so beside a steep edge they take in its tail.", "The empty d shell of Rb isn't projected on, though those of Ca, Sr and Ba are. So the other atoms' figures take in part of that weight, and can read up to about a fifth higher than they would beside one of those three.", "Most metals' empty p shells aren't projected on, so their neighbours' counts and shares take in part of that weight.", "The d shells of Ce and Pu are wide enough to take in part of the neighbours' states, so their weight in the filled states and at the Fermi level can be too high.", "These states are calculated without spin–orbit coupling, which would split Ce 4f and Rb 4p.", "The remaining notes are on the crystal's structure and ground state.", "One compound that might be among its lowest competing phases, CePu₂S₅ (structure by analogy, space group Pna2_1, with 32 atoms in its primitive cell), went uncalculated, so the energy above the hull may be too low.", "r²SCAN leaves the 4f electron of trivalent Ce at the Fermi level, which can make an insulator a metal. A partly filled 4f shell has several states in r²SCAN, and a calculation can end in one that is up to 0.1 eV per atom above the lowest.", "A partly filled 5f shell has several states in r²SCAN, and a calculation can end in one that is up to 0.1 eV per atom above the lowest, with another gap and another ranking of the magnetic orders.", "r²SCAN+rVV10 can give a metal moments that are too large, or that the real one lacks, and can choose the wrong order."], "caution": "The crystal's structure or ground state is in some doubt; see the notes after the results.", "values": {"filled_shells": {"Rb 4p": {"electrons_per_atom": 6.0, "centre_eV": -11.14, "lower_mark_eV": -11.7, "upper_mark_eV": -11.0}, "Ce 5d": {"electrons_per_atom": 1.9, "centre_eV": null, "lower_mark_eV": null, "upper_mark_eV": -2.2}, "Ce 4f": {"electrons_per_atom": 1.1, "centre_eV": -0.78, "lower_mark_eV": -2.3, "upper_mark_eV": 0.0}, "Pu 6d": {"electrons_per_atom": 2.0, "centre_eV": null, "lower_mark_eV": null, "upper_mark_eV": -2.3}, "Pu 5f": {"electrons_per_atom": 5.2, "centre_eV": -0.76, "lower_mark_eV": -2.2, "upper_mark_eV": -0.1}, "S 3p": {"electrons_per_atom": 4.7, "centre_eV": -2.5, "lower_mark_eV": -3.4, "upper_mark_eV": -1.7}}, "states_at_the_fermi_level_per_eV_per_atom": 1.18, "mean_states_per_eV_per_atom_in_ranges_from_the_fermi_level": {"−1.5 to 0 eV": 0.37, "−0.3 to 0 eV": 0.84, "0 to 0.3 eV": 0.29, "0 to 1.5 eV": 1.53}, "shares_at_the_fermi_level_percent": {"Ce 4f": 79, "Pu 5f": 20, "S 3p": 1}, "states_at_the_fermi_level_per_eV_per_atom_of_its_element": {"Ce 5d": 0.009, "Ce 4f": 5.12, "Pu 6d": 0.011, "Pu 5f": 2.64, "S 3p": 0.011}}, "structure": {"cell": {"a": 7.15, "b": 12.422, "c": 8.042, "beta": 107.28}, "sites": [["Rb", "4g", 0, 0.1668, 0], ["Ce", "4h", 0, 0.3341, 0.5], ["Pu", "2c", 0, 0, 0.5], ["S", "4i", 0.2664, 0, 0.3104], ["S", "8j", 0.2275, 0.1678, 0.6893]], "relaxed_in": "r²SCAN+rVV10", "starting_structure": "a calculated one from the Alexandria database"}, "ground_state": {"method": "r²SCAN+rVV10", "program": "our DFT code", "energy_above_hull_meV_per_atom": 23, "magnetic_order": "ferromagnetic", "kind_of_order_is_decided_in_this_method": false}, "notes_on_the_results": {"notes": ["Part of Ce 5d lies far down, among the s bands, which pull its lower mark down to −12.2 eV, and can pull its centre too, which comes out at −3.90 eV, so neither is given as a value.", "Part of Pu 6d lies far down, among the s bands, which pull its lower mark down to −12.3 eV, and can pull its centre too, which comes out at −4.68 eV, so neither is given as a value.", "Within 1.5 eV of the Fermi level the density of states, per eV and atom and averaged over about 0.1 eV, is highest (5.42) at +1.30 eV. It stays above half of that from +1.18 to +1.43 eV. Unaveraged, it is under 0.002, as in a gap or a very light band, from about +0.07 to +0.57 eV.", "The remaining notes are on the crystal's structure and ground state.", "The ground state's moments on plutonium are the spins alone, without the orbital moments that spin–orbit coupling brings. The real moments on plutonium, and their order, may be quite different, or they may vanish.", "The magnetic order is undecided, since the lowest states are too close to rank with confidence.", "The ground state's Fermi level lies less than 0.1 eV below a gap of about 0.5 eV, with 1 hole between them for every 11 atoms. r²SCAN puts the filled 5f levels of plutonium too high and the empty ones too low, which can close a gap, and then makes its magnetic order unreliable."]}, "run_times": {"this_property": ["Our DFT code, r²SCAN+rVV10 single point with density of states (11 atoms, 180 k-points, 1,089-point k-mesh for the density of states, spin-polarised): 9.5 min on 16 vCPUs (Intel Xeon).", "Our DFT code, r²SCAN+rVV10 single point with density of states (11 atoms, 567 k-points, 1,089-point k-mesh for the density of states, spin-polarised): 14 min on 32 vCPUs (Intel Xeon).", "Our DFT code, r²SCAN+rVV10 single point with density of states, with its SCF unconverged (11 atoms, 567 k-points, 1,089-point k-mesh for the density of states, spin-polarised): 4.4 min on 16 vCPUs (AMD EPYC).", "Together these used 11 vCPU-hours."]}}